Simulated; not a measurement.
{"formula": "Ta2FeB2", "space_group": "Immm", "property": "orbital make-up of the electronic states", "method": {"name": "r²SCAN, with Löwdin's projections of the states", "program": "our DFT code", "known_error": "In our tests on 61 crystals, our DFT code and VASP agreed within 0.05 eV on a centre and 1 point on a share nine times in ten, but another choice of orbitals often changes a share by 10 to 60% of itself, and typically moves a centre by 0.1 eV, or by 0.3 for an early metal's d and 0.7 for a metal's p."}, "notes": ["Our DFT code projects the states on free atoms' orbitals, made orthogonal by Löwdin's method, and our own script averages over energy, so counts and shares are approximate.", "A shell's centre is the mean energy of the middle 80% of its filled states, over all its element's atoms, and its marks are the means around their 10% and 90% points. Its count includes its share of the bonds, so a formally empty shell has one too.", "Energies are from the Fermi level, and states are counted down to −12 eV, or −17 for Ta 5d and B 2p. A shell may have gaps between its marks, so its centre is a mean and needn't be a level. Weight in a distant band can pull a mark far out, and the centre too.", "Densities of states are of both spins, and are converged to about 5%, except beside narrow peaks and in dips. Those at the Fermi level are averaged over about 0.1 eV, so beside a steep edge they take in its tail.", "The rest of the states lies in shells that aren't named, such as most elements' outer s, or in no orbital, as between the atoms. Most metals' empty p shells aren't projected on, so their neighbours' counts and shares take in part of that weight.", "These states are calculated without spin–orbit coupling, which would split Ta 5d.", "The remaining notes are on the crystal's structure and ground state.", "r²SCAN puts the magnetic metals Cr, Fe and Co too low in energy beside many of their compounds, so one that has been made can seem unstable, most of all where that element is among its competing phases.", "r²SCAN can give a metal moments that are too large, or that the real one lacks, and can choose the wrong order."], "structure": {"cell": {"a": 3.243, "b": 4.761, "c": 7.241}, "sites": [["Ta", "4i", 0, 0, 0.29], ["Fe", "2b", 0, 0.5, 0.5], ["B", "4g", 0, 0.3081, 0]], "relaxed_in": "r²SCAN", "starting_structure": "a calculated one from the Alexandria database"}, "values": {"filled_shells": {"Ta 5d": {"electrons_per_atom": 4.0, "centre_eV": -3.08, "lower_mark_eV": -7.2, "upper_mark_eV": -0.8}, "Fe 3d": {"electrons_per_atom": 6.7, "centre_eV": -2.78, "lower_mark_eV": -4.9, "upper_mark_eV": -0.9}, "B 2p": {"electrons_per_atom": 2.7, "centre_eV": -4.21, "lower_mark_eV": -7.8, "upper_mark_eV": -1.7}}, "states_at_the_fermi_level_per_eV_per_atom": 0.33, "mean_states_per_eV_per_atom_in_ranges_from_the_fermi_level": {"−1.5 to 0 eV": 0.53, "−0.3 to 0 eV": 0.3, "0 to 0.3 eV": 0.39, "0 to 1.5 eV": 0.42}, "shares_at_the_fermi_level_percent": {"Ta 5d": 47, "Fe 3d": 36, "B 2p": 13, "the rest": 4}, "states_at_the_fermi_level_per_eV_per_atom_of_its_element": {"Ta 5d": 0.39, "Fe 3d": 0.59, "B 2p": 0.11}}, "ground_state": {"method": "r²SCAN", "program": "our DFT code", "energy_above_hull_meV_per_atom": 60, "magnetic_order": "ferromagnetic"}, "notes_on_the_results": {"notes": ["Within 1.5 eV of the Fermi level the density of states, per eV and atom and averaged over about 0.1 eV, is highest (0.82) at −1.20 eV. Within 1.5 eV of the Fermi level it is lowest (0.28) at +1.35 eV.", "The remaining notes are on the crystal's structure and ground state.", "The crystal lies 60 meV per atom above another structure of this formula, in space group P4/mbm."]}, "run_times": {"this_property": ["Our DFT code, r²SCAN single point with density of states (5 atoms, 13×13×13 k-mesh, 24×24×24 k-mesh for the density of states, spin-polarised): 62 s on 16 vCPUs (Intel Xeon)."]}}